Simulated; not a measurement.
{"formula": "Mg4Ir2Au", "space_group": "I4/mmm", "property": "electric field gradients and quadrupole couplings", "method": {"name": "r²SCAN", "program": "dft", "known_error": "These runs use's own PAW data, which differ from the ground state's."}, "notes": ["The gradients are for atoms at rest. Vzz is the tensor's principal value of largest size. A coupling is the size of eQVzz/h, for the isotope's tabulated quadrupole moment Q (Stone, IAEA, INDC(NDS)-0833, 2021).", "Spin–orbit coupling is left out, which can move the gradients at and beside Ir and Au. In our tests it moved some heavy elements' by next to nothing, and Bi's in Bi₂Se₃ by over half."], "caution": "Some of these results are doubtful; see the notes after them.", "structure": {"cell": {"a": 6.276, "c": 6.203}, "sites": [["Mg", "8f", 0.25, 0.25, 0.25], ["Ir", "4c", 0, 0.5, 0], ["Au", "2a", 0, 0, 0]], "relaxed_in": "r²SCAN", "starting_structure": "a calculated one from the Alexandria database"}, "values": {"sites": {"Mg": {"Vzz_1e21_V_per_m2": 2.88, "asymmetry": 0.62, "isotope": "25Mg", "quadrupole_coupling_size_MHz": 13.9, "highest_NQR_line_MHz": 3.91}, "Ir": {"Vzz_1e21_V_per_m2": -29.5, "asymmetry": 0.12, "isotope": "191Ir", "quadrupole_coupling_size_MHz": 581, "highest_NQR_line_MHz": 291}, "Au": {"Vzz_1e21_V_per_m2": 40.7, "asymmetry": 0.0, "Vzz_axis": "along c", "isotope": "197Au", "quadrupole_coupling_size_MHz": 539, "highest_NQR_line_MHz": 269}}}, "ground_state": {"method": "r²SCAN", "program": "dft", "energy_above_hull_meV_per_atom": 60, "magnetic_order": "none"}, "notes_on_the_results": {"notes": ["By Löwdin's projections in the DFT code, Au's d orbitals hold 9.82 electrons, and dxy + dx²−y² − (dxz + dyz)/2 − dz² is −0.04, with z along the axis of Vzz. These counts move charge from anions to cations, so they compare only between sites with like neighbours, and to about 0.03 electron. A positive imbalance makes Vzz more positive, but uneven p orbitals, which aren't counted, often outweigh it.", "The gradient at Au is less sure than the known error says. Those of linear gold(I) were 11 to 38% too small, and those of square-planar gold(III) up to 1.9 mm/s off, most of all where the measured one is near zero.", "The gradient at Ir is less sure than the known error says.", "At Mg and Ir, a coarser mesh of k-points may change the gradient by up to a quarter, or by 0.04 × 10²¹ V/m² where it is small."]}, "run_times": {"this_property": ["r²SCAN single point with electric field gradients (7 atoms, 15×15×15 k-mesh): 32 s on 4 vCPUs (Intel Xeon).", "r²SCAN single point with electric field gradients on a coarser k-mesh as a check (7 atoms, 1,536 k-points): 14 s on 4 vCPUs (AMD EPYC).", "r²SCAN single point (7 atoms, 9×9×9 k-mesh): 20 s on 4 vCPUs (Intel Xeon).", "Together these used 4.4 vCPU-minutes."]}}